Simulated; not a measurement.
{"formula": "BaPd2Te4", "space_group": "P2_1/m", "property": "relaxed structure and formation energy", "method": {"name": "r²SCAN+rVV10", "program": "dft"}, "notes": ["A learned potential took the relaxation's first steps, and DFT finished it. No distortion of lower symmetry was looked for, except any that an order of spins or orbitals brings, so the crystal may be unstable against one.", "The values with spin–orbit coupling rest on a further run, with no atom moved. All the others leave it out.", "The hull is built from a list of measured and predicted phases of these elements, in the same method. Most of those were relaxed by a learned potential and then loosely by DFT, which in a few left the potential's cell as it was.", "In our tests the cohesive energies of 22 transition metals missed by 0.4 eV per atom on average, and a compound carries its elements' errors in proportion.", "A label such as Pd1 counts that element's sites, in the structure's order.", "The formation energy is relative to bcc Ba, fcc Pd (ferromagnetic in r²SCAN+rVV10, unlike the real metal; the moments lower that metal by about 10 meV per Pd atom) and trigonal Te.", "Our list of phases has no other structure of this formula, so none was compared.", "Without spin–orbit coupling, a narrow gap in r²SCAN+rVV10 of a compound of Sb, Te, Hg or Tl can be too wide as well as too narrow."], "caution": "Some of these results are doubtful; see the notes after them.", "structure": {"cell": {"a": 7.359, "b": 7.658, "c": 8.064, "beta": 108.12}, "sites": [["Ba", "2e", 0.2949, 0.25, 0.4957], ["Pd", "2a", 0, 0, 0], ["Pd", "2e", 0.5146, 0.25, 1.0083], ["Te", "2e", 0.0588, 0.25, 0.8036], ["Te", "2e", 0.7866, 0.25, 0.468], ["Te", "4f", 0.3686, 0.003, 0.1528]], "relaxed_in": "r²SCAN+rVV10", "before_relaxation": {"source": "a guess, made by putting other elements into another crystal's structure, and relaxing or resizing it with learned potentials", "space_group": "P2_1/m", "cell": {"a": 7.294, "b": 7.591, "c": 8.347, "beta": 107.99}, "sites": [["Ba", "2e", 0.2913, 0.25, 0.4976], ["Pd", "2a", 0, 0, 0], ["Pd", "2e", 0.505, 0.25, 0.9943], ["Te", "2e", 0.0698, 0.25, 0.811], ["Te", "2e", 0.7911, 0.25, 0.4864], ["Te", "4f", 0.3741, 0.0083, 0.1579]]}}, "values": {"formation_energy_eV_per_atom": -0.779, "energy_above_hull_meV_per_atom": 81, "cohesive_energy_eV_per_atom": 3.8, "band_gap_eV": 0.4, "gap_is_direct": false, "least_direct_gap_eV": 0.53, "density_g_per_cm3": 6.62, "volume_Å3_per_atom": 30.85, "magnetic_order": "none", "formation_energy_with_spin_orbit_eV_per_atom": -0.77, "band_gap_with_spin_orbit_eV": 0.32, "least_direct_gap_with_spin_orbit_eV": 0.44, "dimensions_of_bonding": 3, "is_polar": false, "nearest_neighbours_Å": {"Pd–Te": 2.6, "Te–Te": 2.82, "Ba–Te": 3.45}, "neighbours": {"Ba": "9 Te at 3.45 to 3.90 Å", "Pd1": "4 Te (2 at 2.60 and 2 at 2.61 Å) [PdTe₄ square, angles 86 to 94°]", "Pd2": "6 Te (4 at 2.62, 1 at 3.24 and 1 at 3.62 Å) [PdTe₄ square, angles 86 to 95°]", "Te1": "3 Pd (2 at 2.60 and 1 at 3.24 Å), 1 Te at 2.82 Å and 1 Ba at 3.45 Å", "Te2": "1 Te at 2.82 Å, 1 Pd at 3.62 Å and 4 Ba (1 at 3.68, 1 at 3.69 and 2 at 3.90 Å)", "Te3": "3 Pd (1 at 2.61 and 2 at 2.62 Å) and 2 Ba at 3.53 and 3.68 Å"}, "shortest_distances_of_other_pairs_Å": {"Pd–Pd": 3.83, "Ba–Pd": 3.94}, "lowest_mixture_of_other_formulas": [{"formula": "PdTe2", "space_group": "P-3m1", "share_of_atoms": 0.536, "formation_energy_eV_per_atom": -0.349, "structure_is_from": "the Materials Project"}, {"formula": "BaTe", "space_group": "Fm-3m", "share_of_atoms": 0.286, "formation_energy_eV_per_atom": -2.114, "structure_is_from": "the Materials Project"}, {"formula": "Pd3Te2", "space_group": "R32", "share_of_atoms": 0.179, "formation_energy_eV_per_atom": -0.389, "structure_is_from": "OQMD"}], "energy_above_that_mixture_meV_per_atom": 81}, "notes_on_the_results": {"notes": ["With a gap as narrow as this crystal's, r²SCAN+rVV10 can put the wrong valley lowest, as it does in Ge.", "Through its 9 Te, Ba shares faces with 2 Ba and 2 Pd, edges with 2 Ba and 2 Pd, and corners with 4 Ba and 9 Pd. Through its 4 Te, Pd1 shares edges with 2 Pd, and corners with 6 Ba and 4 Pd (Pd–Te–Pd 95 to 102°). Through its 6 Te, Pd2 shares faces with 2 Ba, edges with 2 Ba and 4 Pd, and corners with 3 Ba and 2 Pd (Pd–Te–Pd 102°).", "No moments survive from a start with parallel spins.", "The band gap is indirect, from the zone-boundary point k = (0.5, 0, 0) to the zone-boundary point k = (0.5, 0, −0.5). The least direct gap lies at a point near k = (0.46, 0, −0.38). Here k is in the reciprocal axes of the conventional cell."], "on_the_method": {"known_error": "On compounds with a large volume per atom in our tests, it missed measured formation enthalpies by 0.06 eV per atom and volumes by 1.7% on average. Its competing phases and elements may have used any of our builds. Put on one zero, their energies agreed within 0.13 meV per atom in nine of ten, but about one magnetic run in fifty ended in another state."}}, "run_times": {"relaxation_and_ground_state": ["The learned potential PET-MAD, first guess at the structure, which DFT may not use (14 atoms): 13 s on 4 vCPUs (AMD EPYC).", "r²SCAN+rVV10 single point, 3 runs (14 atoms): from 12 s (30 k-points, light settings) to 22 s (24 k-points, spin-polarised) on 4 vCPUs (AMD EPYC), summing to 49 s.", "r²SCAN+rVV10 single point, 3 runs (14 atoms): from 8 s (30 k-points, spin-polarised, light settings) to 18 s (128 k-points) on 16 vCPUs (Intel Xeon), summing to 42 s.", "r²SCAN+rVV10 relaxation, 2 runs (14 atoms, 48 k-points): 16 s (2 steps) and 33 s (8 steps) on 16 vCPUs (Intel Xeon).", "r²SCAN+rVV10 single point with band energies, 2 runs (14 atoms, 60 k-points): 29 s (bands at 21 k-points) and 41 s (bands at 125 k-points) on 16 vCPUs (Intel Xeon).", "r²SCAN+rVV10+SOC single point with band energies (14 atoms, 30 k-points, bands at 15 k-points): 30 s on 16 vCPUs (Intel Xeon).", "Together these used 55 vCPU-minutes."]}}